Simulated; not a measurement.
{"material": "amorphous SiO₂/largely crystalline HfO₂ with an oxide layer of 75% B and 25% Nb", "family": "dipole layers between amorphous silica and largely crystalline hafnia", "design": {"dopant": "Nb", "codopant": "B", "share": 75}, "added_cations_1e14_per_cm2": {"B": 5.44, "Nb": 1.81}, "method": "Learned potentials made this structure. NEP89 quenched the two films, and PET-MAD relaxed them, and then, with every mass set to 25 u, melted the middle of the stack at 5000 K, held it at 3200 K for 4.5 ps, cooled it to 1400 K in 9 ps and then to 100 K, and relaxed it. r²SCAN at 500 eV (PAW, Γ point, dipole correction) then relaxed it for up to 12 steps, towards 0.12 eV/Å. Atoms tagged 0 stayed where the potentials put them, and those tagged 2 moved as one body. The undoped stacks' and crystalline oxides' values were calculated beforehand in the DFT code, with the same PAW files. A threshold shift is the vacuum step of a blank, which is the same stack with a layer of HfO₂, less this stack's.", "check_against_measurements": "This method missed its check: for six elements, differences between mean shifts were 0.32 V off, where 0.25 was allowed and predicting no change gives 0.44. That supports a large change's direction, and not its size. The other quantities are unchecked. No measured shift was compared for B. No measured shift was compared for Nb.", "limits": "There is no silicon channel, gate metal or fixed charge, and the layer was put at the interface by hand. The potentials have no explicit long-range electrostatics. PET-MAD's energies favour large dipoles more than r²SCAN's do, so it probably exaggerates differences between layers. The slab's free faces can set its gap. The melt's height is fixed by an assumed volume for each oxide, which the added thickness mostly repeats.", "note": "This is one small glass. Its step scatters from glass to glass by 0.6 to 1.2 V, depending on the layer, so only the mean of many is a prediction. A state's shares are as the DFT code divides it among the atoms, and another division would give other shares.", "zero_of_the_shifts": "The blank only adds HfO₂ to HfO₂, which should shift nothing, yet its vacuum step lies 0.26 ± 0.05 V from that of the stack with no layer, for an unknown cause. So the zero of these shifts is unsure by about that much, and those from the blank were mostly more negative than the measured ones. This layer's mean shift is negative from the blank and positive from the stack with no layer, so the calculation doesn't show which way it moves a threshold.", "threshold_shift_of_all_cells_V": {"mean": -0.099, "standard_error": 0.079, "cells": 126, "mean_from_the_stack_with_no_layer": 0.168}, "r2SCAN": {"vacuum_step_hafnia_less_silica_eV": -0.691, "slab_gap_eV": 2.735, "highest_filled_state_shares": {"O": 0.96, "Si": 0.0, "Hf": 0.04, "Nb": 0.0, "B": 0.0}, "lowest_empty_state_shares": {"O": 0.33, "Si": 0.01, "Hf": 0.04, "Nb": 0.61, "B": 0.01}, "threshold_shift_V": -0.598, "largest_force_left_eV_per_angstrom": 0.107, "dopants": {"B": {"effective_coordination_number": 2.94, "oxygen_bond_angstrom": 1.371, "share_of_its_oxygens_on_Si": 0.19, "share_of_its_oxygens_on_Hf": 0.75}, "Nb": {"effective_coordination_number": 5.35, "oxygen_bond_angstrom": 1.973, "share_of_its_oxygens_on_Si": 0.33, "share_of_its_oxygens_on_Hf": 0.67}}, "Si_O_Si_bridges": 43, "oxygens_on_one_Si": 11, "O_O_bonds": 0}, "structure_from_the_learned_potentials": {"cell_angstrom": [10.5, 10.5, 29.0], "elements": "O O O Si O Si Si Si Si O O O Si O O Si O O Si O Si O O Si O Si O Si O Si O O O O O Si O O Si O Si O O O O O O Si O O O O O O O Si O Si Si Si Si O Si O O O O O Si O O O O Hf O Hf Hf O O O O O O O O O Hf Hf O O O Hf O Hf O O O O Hf O Hf O O O Hf O Hf Hf O O O O Hf Hf Hf O Hf Hf O Hf O O O Hf Hf Hf O O O Hf O Hf O O O O O O O O Hf O O O Nb O O O B B O O O B O B O O O B O B O Nb O O", "tags": "1010011110010111110000110000100011111101010100100001000111101011010101002212212212222111212111222221221121112122122111121111221212211121211112221111111111111111111111", "positions_angstrom": [[3.009, 5.476, 10.25], [8.64, 5.703, 7.701], [1.961, 9.756, 9.337], [5.654, 4.928, 6.891], [6.681, 10.021, 9.001], [5.315, 0.37, 8.826], [0.471, 5.172, 13.215], [3.992, 6.607, 10.841], [1.726, 4.88, 9.422], [6.353, 4.644, 8.338], [8.553, 8.902, 7.583], [0.868, 3.608, 12.976], [1.719, 0.686, 8.682], [7.66, 0.666, 11.994], [7.364, 6.186, 11.855], [9.2, 0.444, 11.472], [4.513, 1.004, 10.127], [10.104, 1.818, 11.426], [2.967, 1.622, 6.113], [2.766, 3.223, 5.802], [8.082, 9.222, 9.08], [2.188, 3.916, 8.171], [7.778, 7.84, 9.87], [1.071, 2.559, 11.181], [8.873, 7.211, 5.554], [7.969, 4.474, 8.548], [9.904, 9.843, 5.542], [2.728, 4.519, 6.756], [1.672, 6.247, 13.158], [0.227, 0.651, 6.083], [0.451, 7.987, 6.924], [4.494, 1.259, 5.62], [7.784, 3.772, 12.632], [9.084, 10.131, 10.047], [8.383, 4.481, 10.104], [3.188, 8.769, 9.065], [1.53, 1.708, 9.864], [6.086, 8.358, 11.98], [8.563, 2.838, 6.16], [2.632, 2.24, 11.976], [8.208, 5.837, 6.13], [5.203, 1.428, 12.537], [2.876, 1.287, 7.707], [6.254, 9.838, 14.07], [8.455, 3.114, 7.774], [5.592, 3.574, 6.026], [4.289, 6.578, 12.463], [9.53, 8.482, 6.37], [0.432, 0.506, 7.699], [6.58, 5.996, 6.083], [1.726, 0.815, 5.421], [4.365, 9.624, 8.353], [4.114, 5.325, 7.017], [0.811, 6.047, 8.71], [7.326, 1.817, 5.745], [6.683, 7.283, 10.902], [3.228, 10.241, 12.144], [3.884, 1.13, 11.622], [2.868, 10.063, 13.733], [1.43, 6.865, 7.458], [6.516, 0.687, 13.142], [1.761, 5.754, 6.307], [8.339, 4.925, 11.664], [0.891, 4.035, 10.5], [8.563, 4.352, 5.474], [3.717, 8.79, 14.265], [5.712, 1.647, 7.858], [3.474, 8.091, 10.495], [5.797, 2.002, 6.288], [9.943, 10.057, 12.62], [2.737, 7.598, 8.088], [9.898, 2.016, 5.779], [8.203, 2.861, 21.766], [9.677, 9.86, 23.15], [10.469, 2.41, 17.913], [9.678, 2.86, 23.15], [1.839, 8.11, 22.047], [7.282, 7.813, 19.769], [0.472, 4.608, 23.518], [2.952, 6.36, 21.763], [9.129, 7.737, 14.908], [5.673, 6.362, 21.569], [8.531, 1.111, 23.579], [3.28, 4.61, 23.577], [8.201, 6.363, 21.767], [6.788, 7.231, 14.545], [1.964, 1.322, 17.972], [7.541, 3.545, 14.556], [0.472, 8.111, 23.521], [9.325, 3.126, 15.371], [5.672, 9.86, 21.569], [6.122, 8.211, 18.246], [4.366, 6.548, 15.154], [2.589, 8.006, 18.207], [0.426, 2.859, 21.562], [5.721, 1.11, 23.526], [2.955, 2.86, 21.762], [8.532, 8.112, 23.579], [4.426, 2.859, 23.153], [9.173, 1.071, 19.892], [7.09, 1.111, 22.054], [3.279, 1.111, 23.576], [1.855, 6.228, 18.613], [3.222, 4.461, 18.056], [7.091, 4.611, 22.053], [9.276, 10.239, 15.537], [8.604, 6.421, 18.843], [9.977, 8.536, 16.62], [0.423, 9.859, 21.564], [9.679, 6.198, 16.984], [0.424, 6.361, 21.564], [8.533, 4.613, 23.578], [7.222, 10.438, 15.96], [7.088, 8.112, 22.056], [1.842, 4.609, 22.047], [1.488, 7.752, 16.38], [5.272, 5.362, 16.856], [10.392, 9.982, 19.603], [4.425, 9.237, 18.962], [4.423, 9.86, 23.154], [2.698, 4.357, 15.063], [5.396, 3.775, 18.052], [5.987, 4.318, 15.354], [2.064, 2.591, 14.361], [1.84, 1.111, 22.046], [9.677, 6.361, 23.15], [1.644, 8.653, 19.774], [5.721, 4.61, 23.523], [8.107, 1.415, 16.934], [4.424, 6.359, 23.153], [5.676, 2.859, 21.568], [2.398, 6.316, 15.002], [1.454, 2.086, 16.169], [4.446, 7.086, 17.752], [3.279, 8.11, 23.575], [8.376, 5.563, 15.063], [0.472, 1.111, 23.518], [9.719, 8.19, 18.649], [6.905, 6.263, 17.691], [1.35, 1.028, 19.843], [9.97, 2.926, 19.744], [2.951, 9.861, 21.763], [8.2, 9.861, 21.766], [5.72, 8.11, 23.528], [5.225, 7.796, 13.64], [0.351, 10.295, 17.555], [1.434, 4.144, 19.694], [3.226, 0.969, 14.425], [8.076, 6.926, 14.788], [2.116, 4.932, 18.818], [0.227, 5.406, 14.921], [3.061, 10.181, 17.368], [9.736, 5.508, 12.264], [9.642, 5.708, 15.714], [3.681, 2.141, 18.468], [0.287, 10.476, 13.607], [1.319, 9.613, 13.942], [0.298, 1.244, 14.16], [5.521, 10.164, 17.152], [4.338, 10.028, 17.846], [5.46, 6.543, 10.134], [4.129, 3.388, 18.277], [7.696, 8.782, 17.026], [9.888, 1.561, 16.19], [7.048, 1.577, 14.425], [8.846, 4.608, 19.573]]}, "structure_after_r2SCAN": {"cell_angstrom": [10.5, 10.5, 29.0], "elements": "O O O Si O Si Si Si Si O O O Si O O Si O O Si O Si O O Si O Si O Si O Si O O O O O Si O O Si O Si O O O O O O Si O O O O O O O Si O Si Si Si Si O Si O O O O O Si O O O O Hf O Hf Hf O O O O O O O O O Hf Hf O O O Hf O Hf O O O O Hf O Hf O O O Hf O Hf Hf O O O O Hf Hf Hf O Hf Hf O Hf O O O Hf Hf Hf O O O Hf O Hf O O O O O O O O Hf O O O Nb O O O B B O O O B O B O O O B O B O Nb O O", "tags": "1010011110010111110000110000100011111101010100100001000111101011010101002212212212222111212111222221221121112122122111121111221212211121211112221111111111111111111111", "positions_angstrom": [[3.036, 5.432, 10.201], [8.64, 5.703, 7.701], [1.986, 9.76, 9.346], [5.654, 4.928, 6.891], [6.681, 10.021, 9.001], [5.319, 0.359, 8.81], [0.536, 4.974, 13.08], [4.029, 6.55, 10.78], [1.722, 4.867, 9.416], [6.353, 4.644, 8.338], [8.553, 8.902, 7.583], [0.918, 3.392, 12.857], [1.719, 0.686, 8.682], [7.722, 0.461, 11.97], [7.376, 6.068, 11.757], [9.261, 0.35, 11.42], [4.542, 0.982, 10.116], [10.103, 1.749, 11.401], [2.967, 1.622, 6.113], [2.766, 3.223, 5.802], [8.082, 9.222, 9.08], [2.188, 3.916, 8.171], [7.805, 7.823, 9.847], [1.08, 2.52, 11.21], [8.873, 7.211, 5.554], [7.969, 4.474, 8.548], [9.904, 9.843, 5.542], [2.728, 4.519, 6.756], [1.745, 6.022, 12.989], [0.227, 0.651, 6.083], [0.451, 7.987, 6.924], [4.494, 1.259, 5.62], [7.769, 3.612, 12.538], [9.133, 10.108, 9.972], [8.431, 4.389, 10.069], [3.198, 8.755, 9.071], [1.544, 1.696, 9.875], [6.1, 8.243, 11.924], [8.563, 2.838, 6.16], [2.705, 2.101, 11.986], [8.208, 5.837, 6.13], [5.282, 1.25, 12.533], [2.876, 1.287, 7.707], [6.29, 9.611, 14.016], [8.455, 3.114, 7.774], [5.592, 3.574, 6.026], [4.354, 6.415, 12.391], [9.53, 8.482, 6.37], [0.432, 0.506, 7.699], [6.58, 5.996, 6.083], [1.726, 0.815, 5.421], [4.37, 9.61, 8.347], [4.114, 5.325, 7.017], [0.811, 6.047, 8.71], [7.326, 1.817, 5.745], [6.709, 7.203, 10.835], [3.3, 10.098, 12.084], [3.945, 1.01, 11.62], [2.945, 9.851, 13.661], [1.43, 6.865, 7.458], [6.578, 0.468, 13.109], [1.761, 5.754, 6.307], [8.339, 4.796, 11.622], [0.918, 4.004, 10.501], [8.563, 4.352, 5.474], [3.762, 8.552, 14.172], [5.712, 1.647, 7.858], [3.491, 8.038, 10.48], [5.797, 2.002, 6.288], [10.057, 9.902, 12.477], [2.737, 7.598, 8.088], [9.898, 2.016, 5.779], [8.418, 2.328, 21.517], [9.892, 9.327, 22.902], [10.614, 1.934, 17.8], [9.893, 2.327, 22.902], [2.054, 7.577, 21.799], [7.471, 7.381, 19.575], [0.687, 4.075, 23.27], [3.167, 5.827, 21.514], [9.317, 7.422, 14.705], [5.888, 5.829, 21.32], [8.746, 0.579, 23.33], [3.495, 4.077, 23.328], [8.416, 5.83, 21.518], [6.962, 7.014, 14.367], [2.126, 0.879, 17.772], [7.613, 3.299, 14.451], [0.687, 7.578, 23.272], [9.375, 2.877, 15.353], [5.887, 9.328, 21.321], [6.294, 7.793, 18.079], [4.537, 6.332, 15.042], [2.757, 7.533, 17.994], [0.641, 2.327, 21.314], [5.935, 0.577, 23.277], [3.169, 2.328, 21.514], [8.747, 7.58, 23.331], [4.641, 2.326, 22.904], [9.322, 0.561, 19.707], [7.304, 0.579, 21.806], [3.494, 0.578, 23.327], [2.05, 5.682, 18.192], [3.584, 3.983, 17.959], [7.306, 4.078, 21.804], [9.398, 9.944, 15.37], [8.766, 5.964, 18.67], [10.107, 8.194, 16.436], [0.638, 9.326, 21.315], [9.785, 5.78, 16.828], [0.639, 5.828, 21.315], [8.748, 4.08, 23.33], [7.357, 10.113, 15.872], [7.302, 7.579, 21.807], [2.056, 4.076, 21.799], [1.622, 7.398, 16.183], [5.38, 4.896, 16.826], [10.56, 9.503, 19.403], [4.585, 8.787, 18.788], [4.638, 9.327, 22.905], [2.86, 4.131, 14.933], [5.708, 3.205, 17.878], [6.022, 4.01, 15.2], [2.175, 2.379, 14.264], [2.055, 0.578, 21.798], [9.892, 5.828, 22.902], [1.823, 8.069, 19.572], [5.936, 4.077, 23.274], [8.244, 1.056, 16.867], [4.639, 5.826, 22.904], [5.89, 2.327, 21.32], [2.565, 6.084, 14.803], [1.582, 1.837, 16.06], [4.614, 6.632, 17.641], [3.494, 7.577, 23.326], [8.483, 5.274, 14.895], [0.686, 0.578, 23.27], [9.877, 7.761, 18.452], [7.053, 5.826, 17.543], [1.553, 0.497, 19.625], [10.051, 2.433, 19.598], [3.166, 9.328, 21.515], [8.415, 9.328, 21.518], [5.934, 7.577, 23.279], [5.324, 7.588, 13.6], [0.52, 9.873, 17.36], [1.664, 3.656, 19.442], [3.313, 0.744, 14.377], [8.232, 6.652, 14.611], [2.355, 4.431, 18.568], [0.344, 5.083, 14.766], [3.2, 9.713, 17.189], [9.738, 5.334, 12.238], [9.751, 5.328, 15.559], [3.901, 1.618, 18.249], [0.371, 10.282, 13.496], [1.39, 9.416, 13.852], [0.381, 1.052, 14.057], [5.658, 9.759, 16.993], [4.477, 9.585, 17.683], [5.48, 6.514, 10.035], [4.433, 2.839, 18.122], [7.861, 8.41, 16.853], [9.988, 1.27, 16.06], [7.173, 1.315, 14.388], [8.958, 4.125, 19.362]]}, "run_times": ["melt and quench of 2 cells with the learned potential PET-MAD, 64 runs (166 atoms): 2,622 to 7,358 s each on 4 vCPUs (AMD EPYC, Intel Xeon).", "r²SCAN relaxation, 128 runs (166 atoms): 108 to 1,376 s each on 16 vCPUs (AMD EPYC, Intel Xeon).", "HSE06 single point, 4 runs (166 atoms): 600 to 848 s each on 16 vCPUs (AMD EPYC, Intel Xeon)."]}